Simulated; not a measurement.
{"formula": "Ba4Nb2O9", "space_group": "P6_3/m", "property": "core-level shift in X-ray photoemission", "of": {"line": "O 1s", "reference": "IrO₂, in space group 136"}, "method": {"name": "r²SCAN without spin–orbit coupling, with a core electron taken out of one atom in a supercell of 90 atoms, and the valence electrons relaxed (ΔSCF). Our own script subtracts the reference crystal's result", "program": "VASP 6.6.1, with our DFT code and pydefect 0.10.1 for a charged supercell's images", "known_error": "In our tests on 16 lines of oxides with a gap, 11 shifts were 0.4 to 1.5 eV above the measured ones, by 1.1 on average, and the others, which were Ti's and those of the narrow-gap Bi₂O₂Se, were up to 0.8 below them."}, "notes": ["The hole leaves the supercell charged. The screening part includes a correction of +0.41 eV for its periodic images, with the electrons' permittivity of 3.5 to 3.9 that our DFT code gives in r²SCAN.", "Counted from the valence band's top, as the known error's measurements of such crystals are too, a shift tells as much of that top as of the atom's charge. Counted from the Fermi level, as most spectra are, the line would lie higher by up to that top's real distance from the conduction band. The top is r²SCAN's, whose error differs between kinds of state, so a small shift between two crystals with unlike tops may be the functional's.", "The sites of O are numbered as the structure lists them, and a value without a site is the mean over its atoms.", "A positive shift is a higher binding energy than the reference's. The initial-state part is from the level's depth in the ground state, and the screening part is positive where the hole is screened less well than in the reference. Satellites, vibrations and surfaces are left out.", "The level's depth is from the crystal's own cell, and the screening part from two runs of the supercell with the same settings, with the hole and without. There the hole's atom is a species of its own, and the others may have softer PAW files.", "The reference was calculated at its measured structure.", "The remaining notes are on the crystal's structure and ground state.", "In a wide-gap oxide of Ti, V, Nb, Ta, Mo or W, the gap in r²SCAN is typically 0 to 15% below the measured edge of absorption, by our tests."], "structure": {"cell": {"a": 6.089, "c": 16.547}, "sites": [["Ba", "2a", 0, 0, 0.25], ["Ba", "2b", 0, 0, 0], ["Ba", "4f", "1/3", "2/3", 0.1351], ["Nb", "4f", "1/3", "2/3", 0.6591], ["O", "6h", 0.4733, 0.0431, 0.25], ["O", "12i", 0.1101, 0.3553, 0.6088]], "relaxed_in": "r²SCAN", "starting_structure": "a calculated one from the Materials Project"}, "values": {"binding_energy_from_the_valence_band_top_eV": 527.61, "binding_energy_shift_eV": -2.39, "initial_state_part_eV": -3.76, "screening_part_eV": 1.37, "binding_energy_from_the_valence_band_top_by_site_eV": {"O1": 527.38, "O2": 527.73}, "binding_energy_shift_by_site_eV": {"O1": -2.62, "O2": -2.27}, "initial_state_part_by_site_eV": {"O1": -4.0, "O2": -3.63}, "screening_part_by_site_eV": {"O1": 1.38, "O2": 1.36}, "counted_from": "the valence band's top", "reference_counted_from": "the Fermi level"}, "ground_state": {"method": "r²SCAN", "program": "our DFT code", "energy_above_hull_meV_per_atom": 0, "magnetic_order": "none"}, "run_times": {"this_property": ["Our DFT code, r²SCAN DFPT permittivity and Born charges with their ground state (30 atoms, 32 k-points, 32-point k-mesh for the density and further k-points of its own for the field's response): 25 s on 16 vCPUs (AMD EPYC).", "pydefect, image-charge correction: 2 s on 4 vCPUs (AMD EPYC).", "Its runs, timed or not, include those on its reference."]}}